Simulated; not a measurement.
{"formula": "Zr2FeZn", "space_group": "P4/mmm", "property": "plasma frequency and Fermi velocity", "method": {"name": "r²SCAN", "program": "The DFT code and BoltzTraP2 26.3.1", "known_error": "In our tests on 28 metals, its plasma frequencies missed the measured ones by 13% in the median and were mostly too high, most of all in the magnets Fe and FeSn, at 1.7 and 2.6 times the measured."}, "notes": ["BoltzTraP2 interpolated the bands from 256 irreducible k-points. The sums over the Fermi surface are at 300 K, without spin–orbit coupling. The plasma frequency is Drude's, unscreened. All electrons are taken to have one mean free path λ, which isn't calculated. Correlations that make electrons heavier are left out.", "These are the figures of the magnetic order that is given, and can change much with that order.", "The remaining notes are on the crystal's structure and ground state.", "r²SCAN puts the magnetic metals Cr, Fe and Co too low in energy beside many of their compounds, so one that has been made can seem unstable, most of all where that element is among its competing phases.", "r²SCAN can give a metal moments that are too large, or that the real one lacks, and can choose the wrong order."], "structure": {"cell": {"a": 3.285, "c": 6.523}, "sites": [["Zr", "2g", 0, 0, 0.2359], ["Fe", "1c", 0.5, 0.5, 0], ["Zn", "1d", 0.5, 0.5, 0.5]], "relaxed_in": "r²SCAN", "starting_structure": "a calculated one from the Alexandria database"}, "values": {"plasma_frequency_eV": 3.71, "rms_fermi_velocity_1e5_m_per_s": 3.6, "resistivity_times_mean_free_path_1e-16_ohm_m2": 14.3, "lowest_plasma_frequency_eV": 3.51, "highest_plasma_frequency_eV": 3.81, "resistivity_times_mean_free_path_along_best_axis_1e-16_ohm_m2": 13.8, "resistivity_times_mean_free_path_along_worst_axis_1e-16_ohm_m2": 15.6, "spin_polarisation_of_current_percent": 27}, "ground_state": {"method": "r²SCAN", "program": "dft", "energy_above_hull_meV_per_atom": 52, "magnetic_order": "ferrimagnetic"}, "notes_on_the_results": {"notes": ["The plasma frequency is 3.81 eV in the ab plane and 3.51 along c, with a root mean square of 3.71.", "The resistivity times λ is 13.8 × 10⁻¹⁶ Ω m² in the ab plane and 15.6 along c, with a harmonic mean of 14.3.", "The mean plasma frequency is 2.96 eV for the majority spin and 2.24 eV for the minority spin, which add in squares. In these sums the two spins have 0.34 and 0.37 states per eV and atom, with root-mean-square velocities of 4.13 and 3.02 × 10⁵ m/s. With one relaxation time, the current's spin polarisation is 27%, in favour of the majority spin."]}, "run_times": {"this_property": ["r²SCAN single point with band energies, 3 runs (4 atoms, 3,072 k-points, spin-polarised): from 15 s (bands at 108 k-points) to 16 s (bands at 320 k-points) on 16 vCPUs (AMD EPYC), summing to 46 s.", "BoltzTraP2, band interpolation and Boltzmann transport, 2 runs (4 atoms, 8 bands): 6 s (108 irreducible k-points) and 11 s (256 irreducible k-points) on 4 vCPUs (AMD EPYC).", "Together these used 13 vCPU-minutes."]}}